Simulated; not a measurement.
{"formula": "Ba2PdCuAl4", "space_group": "Amm2", "property": "orbital make-up of the electronic states", "method": {"name": "r²SCAN, with Löwdin's projections of the states", "program": "our DFT code", "known_error": "In our tests on 61 crystals, our DFT code and VASP agreed within 0.05 eV on a centre and 1 point on a share nine times in ten, but another choice of orbitals often changes a share by 10 to 60% of itself, and typically moves a centre by 0.1 eV, or by 0.3 for an early metal's d and 0.7 for a metal's p."}, "notes": ["Our DFT code projects the states on free atoms' orbitals, made orthogonal by Löwdin's method, and our own script averages over energy, so counts and shares are approximate.", "A shell's centre is the mean energy of the middle 80% of its filled states, over all its element's atoms, and its marks are the means around their 10% and 90% points. Its count includes its share of the bonds, so a formally empty shell has one too.", "Energies are from the Fermi level, and states are counted down to −12 eV, or −17 for Ba 5p and Al 3p. A shell may have gaps between its marks, so its centre is a mean and needn't be a level. Weight in a distant band can pull a mark far out, and the centre too.", "Densities of states are of both spins, and are converged to about 5%, except beside narrow peaks and in dips. Those at the Fermi level are averaged over about 0.1 eV, so beside a steep edge they take in its tail.", "The rest of the states lies in shells that aren't named, such as most elements' outer s, or in no orbital, as between the atoms. Most metals' empty p shells aren't projected on, so their neighbours' counts and shares take in part of that weight.", "The empty d shell of Ba is projected on for the shares, and not for the counts.", "The d shell of Ba is wide enough to take in part of the neighbours' states, so its weight at the Fermi level can be too high.", "These states are calculated without spin–orbit coupling, which would split Ba 5p."], "structure": {"cell": {"a": 7.378, "b": 4.243, "c": 12.381}, "sites": [["Ba", "2a", 0, 0, 0], ["Ba", "2b", 0.5, 0, 0.0776], ["Pd", "2a", 0, 0, 0.2671], ["Cu", "2b", 0.5, 0, 0.8073], ["Al", "4c", 0.1886, 0, 0.7304], ["Al", "4c", 0.3185, 0, 0.349]], "relaxed_in": "r²SCAN", "starting_structure": "a calculated one from the Open Quantum Materials Database"}, "values": {"filled_shells": {"Ba 5p": {"electrons_per_atom": 6.0, "centre_eV": -13.89, "lower_mark_eV": -14.3, "upper_mark_eV": -13.5}, "Pd 4d": {"electrons_per_atom": 9.4, "centre_eV": -3.79, "lower_mark_eV": -5.1, "upper_mark_eV": -2.5}, "Cu 3d": {"electrons_per_atom": 9.7, "centre_eV": -3.58, "lower_mark_eV": -4.3, "upper_mark_eV": -2.9}, "Al 3p": {"electrons_per_atom": 2.6, "centre_eV": -2.55, "lower_mark_eV": -6.6, "upper_mark_eV": -0.4}}, "states_at_the_fermi_level_per_eV_per_atom": 0.48, "mean_states_per_eV_per_atom_in_ranges_from_the_fermi_level": {"−1.5 to 0 eV": 0.53, "−0.3 to 0 eV": 0.49, "0 to 0.3 eV": 0.47, "0 to 1.5 eV": 0.41}, "shares_at_the_fermi_level_percent": {"Al 3p": 48, "Ba 5d": 32, "Pd 4d": 5, "Cu 3d": 2, "the rest": 13}, "states_at_the_fermi_level_per_eV_per_atom_of_its_element": {"Ba 5d": 0.62, "Pd 4d": 0.18, "Cu 3d": 0.095, "Al 3p": 0.46}}, "ground_state": {"method": "r²SCAN", "program": "our DFT code", "energy_above_hull_meV_per_atom": 0, "magnetic_order": "none"}, "notes_on_the_results": {"notes": ["Within 1.5 eV of the Fermi level the density of states, per eV and atom and averaged over about 0.1 eV, is highest (0.73) at −1.05 eV. It stays above half of that from −1.88 to +0.62 eV, which reaches beyond those 1.5 eV. Within 1.5 eV of the Fermi level it is lowest (0.30) at +0.85 eV."]}, "run_times": {"this_property": ["Our DFT code, r²SCAN single point with density of states, 2 runs (8 atoms, 405 k-points, 2,304-point k-mesh for the density of states): 41 to 44 s each on 16 vCPUs (AMD EPYC).", "Of these, the runs added for the analysis of the shells (methods run: r²SCAN) used 12 vCPU-minutes.", "Of these, the runs added for the analysis of the Fermi level (methods run: r²SCAN) used 11 vCPU-minutes.", "A calculation may also rest on runs that weren't added for it."]}}